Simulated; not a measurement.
{"formula": "Ga2O3", "space_group": "Pna2_1", "property": "Bader charges", "method": {"name": "r²SCAN, with Bader's analysis of the density", "program": "our DFT code", "known_error": "In our tests on over 100 crystals, our DFT code's and VASP's mean charges of an element differed by 0.01 e in the median, and by about 0.3 e at most, in perchlorates, where our DFT code's match a calculation with all the electrons."}, "notes": ["Sites are numbered by element in the order of the structure's list, and are given only where an element's atoms differ by 0.05 e or more.", "A Bader charge is not an oxidation state: in a salt it's usually smaller, and in an alloy it also counts how the atoms share the space.", "Our own script averages the atoms' charges, and gives any maximum of the density on a bond between two like atoms of a non-metal or metalloid to those atoms.", "The remaining notes are on the crystal's structure and ground state.", "The gap in r²SCAN is typically 20 to 30% too narrow, by our tests."], "caution": "The crystal's structure or ground state is in some doubt; see the notes after the results.", "structure": {"cell": {"a": 5.043, "b": 8.671, "c": 9.285}, "sites": [["Ga", "4a", 0.1788, 0.0319, 0], ["Ga", "4a", 0.1785, 0.3483, 0.2023], ["Ga", "4a", 0.1875, 0.6617, 0.013], ["Ga", "4a", 0.1922, 0.3493, 0.7907], ["O", "4a", 0.021, 0.1675, 0.1422], ["O", "4a", 0.0221, 0.4881, 0.637], ["O", "4a", 0.0272, 0.8247, 0.1306], ["O", "4a", 0.1509, 0.0019, 0.4075], ["O", "4a", 0.1508, 0.6708, 0.375], ["O", "4a", 0.1536, 0.3409, 0.4018]], "relaxed_in": "r²SCAN", "starting_structure": "a calculated one from the Materials Cloud three-dimensional crystals database, as copied in the data set Massive Atomic Diversity"}, "values": {"mean_charges_e": {"Ga": 2.0, "O": -1.33}, "charges_of_unlike_sites_e": {"Ga1": 2.02, "Ga2": 1.95, "Ga3": 2.0, "Ga4": 2.01}, "mean_basin_volumes_Å3": {"Ga": 7.4, "O": 12.0}}, "ground_state": {"method": "r²SCAN", "program": "our DFT code", "energy_above_hull_meV_per_atom": 16, "magnetic_order": "none"}, "notes_on_the_results": {"notes": ["The remaining notes are on the crystal's structure and ground state.", "The crystal lies 16 meV per atom above another structure of this formula, a measured one (COD 2004987) in space group C2/m."]}, "run_times": {"this_property": ["Our DFT code, r²SCAN single point with Bader charges (40 atoms, 90 k-points): 22 s on 16 vCPUs (AMD EPYC)."]}}